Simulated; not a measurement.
{"formula": "HoFeO3", "space_group": "Pnma", "property": "surface energy and band edges", "of": {"face": "(0 0 1)", "termination": "2 O, with O at 0.39 Å beneath it as cut"}, "method": {"name": "r²SCAN+U (U = 2.5 eV on Fe) on a slab, with HSE06 for the band edges that are marked so", "program": "our DFT code", "known_error": "Magnets with a gap are untested, and on ten faces of other crystals ionisation energies were on average 0.8 eV too low in r²SCAN and 0.4 eV off in HSE06, and up to 1.7 and 1.1 too low. No slab in those tests had a U."}, "notes": ["The slab was started in the crystal's magnetic order, and no other was tried at the face.", "The moments are sizes, for each element's outermost atoms, however deep those lie. Each is within a sphere whose radius is about 0.4 of its atom's shortest bond, so a change in that bond at the face changes the value by that alone.", "The cut breaks 14.1 Ho–O (2.21 to 2.47 Å) and 9.4 Fe–O (2.00 Å) bonds per nm², for the two new faces together.", "With a U, the d or f electrons at a face may have several states, and no other was sought.", "The band edges leave out the 4f levels of Ho, which may really lie in the gap and set the ionisation energy or the affinity.", "The slab is bare and stoichiometric. A learned potential (PET-OMat) chose its cut and starting positions, from which r²SCAN+U relaxed it, with its middle held. A reconstruction may have been missed.", "The remaining notes are on the crystal's structure and ground state.", "Ho is calculated as trivalent, with its 4f electrons held in the core, so their moment and levels are left out. Its PAW file is pslibrary's, regenerated with an added f projector that was set by agreement with VASP.", "In our tests on oxides, the gap in r²SCAN with a U missed measured ones by 0.5 eV on average, and was about as often too wide as too narrow.", "r²SCAN+U can choose the wrong magnetic order, or give one to a crystal that really has none."], "values": {"surface_energy_J_per_m2": 1.56, "ionisation_energy_eV": 5.98, "electron_affinity_eV": 3.29, "ionisation_energy_hse06_eV": 6.58, "electron_affinity_hse06_eV": 2.93, "gap_at_face_eV": 2.69, "tensile_surface_stress_averaged_over_directions_N_per_m": 2.3, "outer_atoms_move_out_from_slab_middle_A": {"O": -0.2}, "moment_within_spheres_of_topmost_atoms_μB": {"Fe": 3.79}, "their_moment_within_spheres_in_the_crystal_μB": {"Fe": 3.93}}, "structure": {"cell": {"a": 5.587, "b": 7.601, "c": 5.25}, "sites": [["Ho", "4c", 0.0707, 0.25, 0.4795], ["Fe", "4a", 0, 0, 0], ["O", "4c", 0.4574, 0.25, 0.6166], ["O", "8d", 0.1948, 0.5597, 0.6917]], "relaxed_in": "r²SCAN+U (U = 2.5 eV on Fe)", "starting_structure": "a measured one from the Crystallography Open Database", "slab": {"atoms": 60, "thickness_A": 15.7, "surface_cell": {"a": 5.59, "b": 7.6, "gamma": 90.0}}}, "ground_state": {"method": "r²SCAN+U", "program": "our DFT code", "energy_above_hull_meV_per_atom": 0, "magnetic_order_without_4f_moments": "antiferromagnetic"}, "notes_on_the_results": {"notes": ["Another cut of this face gives 1.55 J/m²."]}, "run_times": {"this_property": ["The learned potential PET-OMat, first guess at the structure, which DFT may not use (20 atoms): 12 s on 4 vCPUs (AMD EPYC).", "The learned potential PET-OMat, screening and relaxations of candidate slabs, 4 runs: from 65 s (at most 96 atoms, 1 face) to 6.8 min (at most 96 atoms, 11 faces) on 16 vCPUs, summing to 13 min.", "Our DFT code, r²SCAN+U relaxation in a fixed cell, 8 runs (spin-polarised, cell with vacuum): from 38 s (40 atoms, 9 k-points, 6 steps) to 3.2 min (120 atoms, 6 k-points, 6 steps) on 16 vCPUs (AMD EPYC), summing to 11 min.", "Our DFT code, r²SCAN+U single point, 12 runs (spin-polarised, cell with vacuum): from 17 s (40 atoms, 6 k-points) to 73 s (120 atoms, 6 k-points) on 16 vCPUs, summing to 8.4 min.", "Our DFT code, r²SCAN+U single point, 3 runs (20 atoms, spin-polarised): from 18 s (60 k-points) to 30 s (54 k-points) on 4 vCPUs, summing to 67 s.", "Our DFT code, r²SCAN+U single point with band energies, 4 runs (spin-polarised, cell with vacuum): from 93 s (60 atoms, 12 k-points, bands at 29 k-points) to 8.0 min (120 atoms, 6 k-points, bands at 17 k-points) on 16 vCPUs, summing to 13 min.", "Our DFT code, r²SCAN+U single point with band energies (20 atoms, 32 k-points, bands at 1 k-point, spin-polarised): 19 s on 4 vCPUs (AMD EPYC).", "Our DFT code, HSE06 single point with band energies (20 atoms, 32 k-points, bands at 1 k-point, spin-polarised): 2.4 min on 16 vCPUs (AMD EPYC).", "Our DFT code, HSE06 single point (80 atoms, 4 k-points, spin-polarised, cell with vacuum): 90 min on 32 vCPUs (Intel Xeon).", "Our DFT code, HSE06 single point, 3 runs (40 atoms, 6 k-points, spin-polarised, cell with vacuum): 22 to 38 min each on 16 vCPUs (AMD EPYC), summing to 85 min.", "Together these used 84 vCPU-hours.", "These runs were for 4 cuts of its faces together."]}}